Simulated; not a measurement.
{"formula": "YMoB4", "space_group": "Pbam", "property": "point defect", "of": {"defect": "Mo vacancy"}, "method": {"name": "r²SCAN supercell at one k-point, searched from several starting structures in PBEsol, corrected for its size, and set against HSE06's band edges", "program": "VASP 6.6.1, with our DFT code for the band edges and the permittivity, and pydefect 0.10.1 for the correction"}, "notes": ["Charges from +4 to −4 were calculated, in a supercell of 96 atoms whose images lie 9.4 Å apart. There, at one mean-value k-point, away from Γ, VASP relaxed 22 defect structures with PBEsol, and then, with r²SCAN, the best at each charge that the defect held. A relaxation stops, often at its first step in the second functional, once it is predicted to gain under 4 meV more in the first or 8 meV in the second, and that gain is counted. One that runs out of steps may have up to 50 meV left. The size correction (after Kumagai and Oba) uses a static permittivity of 29 to 34 by axis, from our DFT code's perturbation theory with r²SCAN. That functional gives this crystal a direct gap of only 0.46 eV, so the permittivity is a rough one, from a coarse k-mesh that avoids the points of high symmetry.", "Aligned by the mean electrostatic potential, HSE06's valence-band top lies 0.25 eV below r²SCAN's, and its conduction-band bottom 0.04 eV below r²SCAN's, whose gap is 0.32 eV with the supercell's settings. Unless it is said below, a deep level stays put while those edges move, so its depth changes by that edge's shift.", "The remaining notes are on the crystal's structure and ground state.", "In an intermetallic compound, boride, carbide or silicide of a transition metal, the gap in r²SCAN can be too wide as well as too narrow."], "caution": "Some of these results are doubtful; see the notes after them.", "values": {"host_band_gap_eV": 0.53, "stable_charges": [0, -1, -2], "further_charges_may_be_stable": true, "transition_levels": [{"charges": "0/-1", "above_valence_band_eV": null, "below_conduction_band_eV": null}, {"charges": "-1/-2", "above_valence_band_eV": 0.11, "below_conduction_band_eV": 0.42}], "formation_energy_with_fermi_level_at_valence_band_top_eV": {"0": null, "-1": 4.04, "-2": 4.14, "-3": 4.84, "-4": 6.01}, "formation_energy_with_fermi_level_in_mid_gap_eV": 3.62, "growth_for_these_energies": {"favours_the_defect": "most", "chemical_potentials_from_elements_at_0_K_eV": {"Mo": -0.75}, "in_equilibrium_with": ["solid YB₄ from the Materials Project"]}, "opposite_growth": {"chemical_potentials_from_elements_at_0_K_eV": {"Mo": -0.25}, "in_equilibrium_with": ["solid YMoB₃ (structure by analogy)", "solid MoB from the Materials Project"], "adds_to_formation_energy_eV": 0.5}, "unpaired_electrons": {"-1": 1, "-2": null}}, "structure": {"cell": {"a": 6.024, "b": 11.638, "c": 3.623}, "sites": [["Y", "4g", 0.1272, 0.1496, 0], ["Mo", "4g", 0.1285, 0.417, 0], ["B", "4h", 0.0241, 0.6933, 0.5], ["B", "4h", 0.1138, 0.5473, 0.5], ["B", "4h", 0.1339, 0.9682, 0.5], ["B", "4h", 0.2141, 0.8142, 0.5]], "relaxed_in": "r²SCAN", "starting_structure": "a measured one from the Crystallography Open Database"}, "ground_state": {"method": "r²SCAN", "program": "our DFT code", "energy_above_hull_meV_per_atom": 0, "magnetic_order": "none"}, "notes_on_the_results": {"notes": ["The level (0/−1) isn't given: a further hole may well be held like the one before it, but this method can't show how deeply. It isn't known whether the defect can turn positive. At a charge of −1 the hole has a wide orbital made of the band's own states, so that hole's energy is counted from the valence-band top, and moves with it from r²SCAN to HSE06.", "At a charge of −1, with one unpaired electron, its 10 nearest B (at first 2.36 to 2.40 Å away) move by under 0.05 Å on average, and its nearest Mo (at first 2.47 Å away) moves about 0.1 Å inwards. At a charge of −2, its 10 nearest B (at first 2.36 to 2.40 Å away) move by under 0.05 Å on average, and its nearest Mo (at first 2.47 Å away) moves about 0.1 Å inwards.", "The spin isn't settled, since with two unpaired electrons the charge of −2 lies only about 0.12 eV higher than with none.", "These further numbers aren't settled. By r²SCAN's own states, at +4, +3, +2, +1, 0, −1, −2, −3 and −4, (0/−1) lies 0.07 eV inside the valence band. A carrier in a wide orbital is counted from its band edge there, and moves with it from r²SCAN to HSE06. The energy of so spread a hole depends on the cell. At its one k-point, the perfect crystal's highest filled level lies 0.40 eV below the valence-band top.", "These numbers aren't settled, and are only for information. With the Fermi level at the valence-band top, the formation energy came out at 4.03 eV or less at a charge of 0. A bound isn't a run's energy, but that of the next charge with a weakly bound carrier added.", "With the Fermi level at the valence-band top, the formation energy is 5.96 eV at a charge of +4, 5.24 eV at +3, 4.65 eV at +2 and 4.32 eV at +1. By these runs those charges are never stable, and in a larger cell the defect may not keep them.", "At a charge of −4, where it isn't stable, the last carriers may be the band's own, which only so small a cell holds near the defect. The size correction reaches 2.0 eV, so the energy at a charge of −4 is less sure. Each charge's spin was chosen at a k-point that splits degenerate levels, and in PBEsol unless another came close there, so a higher one may be the true one."], "on_the_method": {"known_error": "This sort of defect wasn't checked systematically, but donors' levels deeper than 0.1 eV were 0.4 eV from measured ones on average, and anion vacancies' 0.6 eV; formation energies were 0.5 eV off for Schottky and Frenkel pairs, nearly all in halides, and a like calculation of neutral oxygen vacancies was 0.8 eV off."}}, "run_times": {"this_property": ["Our DFT code, r²SCAN single point (24 atoms, 32 k-points): 6 s on 4 vCPUs (AMD EPYC 9R45).", "Our DFT code, HSE06 single point with band energies (24 atoms, 64 k-points, bands at 6 k-points): 3.3 min on 16 vCPUs (Intel Xeon).", "Our DFT code, r²SCAN single point with band energies (24 atoms, 72 k-points, bands at 4 k-points): 10 s on 4 vCPUs (AMD EPYC).", "Our DFT code, r²SCAN DFPT permittivity and Born charges with their ground state (24 atoms, 30 k-points): 3.0 min on 16 vCPUs (Intel Xeon).", "Our DFT code, r²SCAN DFPT Γ-point phonons with their ground state (24 atoms, 30 k-points): 32 min on 16 vCPUs (Intel Xeon).", "pydefect, finite-size charge corrections, 32 runs: 2 to 4 s each on 4 vCPUs (AMD EPYC), summing to 90 s.", "Its runs, timed or not, include those on the perfect crystal, and any on an element, but not those behind its hull of competing phases."]}}